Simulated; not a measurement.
{"formula": "SrPd6Pt6", "space_group": "Immm", "property": "electric field gradients and quadrupole couplings", "method": {"name": "r²SCAN", "program": "our DFT code", "known_error": "These runs use's own PAW data, which differ from the ground state's."}, "notes": ["The gradients are for atoms at rest. Vzz is the tensor's principal value of largest size. A coupling is the size of eQVzz/h, for the isotope's tabulated quadrupole moment Q (Stone, IAEA, INDC(NDS)-0833, 2021). A site's number counts its element's sites in the structure's order.", "Spin–orbit coupling is left out, which can move the gradients at and beside Pt. In our tests it moved some heavy elements' by next to nothing, and Bi's in Bi₂Se₃ by over half."], "caution": "Some of these results are doubtful; see the notes after them.", "structure": {"cell": {"a": 5.31, "b": 9.043, "c": 9.118}, "sites": [["Sr", "2a", 0, 0, 0], ["Pd", "4g", 0, 0.3503, 0], ["Pd", "4i", 0, 0, 0.3502], ["Pd", "4j", 0.5, 0, 0.2064], ["Pt", "4h", 0, 0.2687, 0.5], ["Pt", "8k", 0.25, 0.25, 0.25]], "relaxed_in": "r²SCAN", "starting_structure": "a calculated one from the Alexandria database"}, "values": {"sites": {"Sr": {"Vzz_1e21_V_per_m2": 0.52, "asymmetry": 0.26, "isotope": "87Sr", "quadrupole_coupling_size_MHz": 3.86, "highest_NQR_line_MHz": 0.64}, "Pd1": {"Vzz_1e21_V_per_m2": -3.62, "asymmetry": 0.95, "isotope": "105Pd", "quadrupole_coupling_size_MHz": 57.7, "highest_NQR_line_MHz": 15.4}, "Pd2": {"Vzz_1e21_V_per_m2": 2.68, "asymmetry": 0.56, "isotope": "105Pd", "quadrupole_coupling_size_MHz": 42.8, "highest_NQR_line_MHz": 12.2}, "Pd3": {"Vzz_1e21_V_per_m2": -0.69, "asymmetry": 0.37, "isotope": "105Pd", "quadrupole_coupling_size_MHz": 11.0, "highest_NQR_line_MHz": 3.23}, "Pt1": {"Vzz_1e21_V_per_m2": 5.36, "asymmetry": 0.01, "Vzz_axis": "along b"}, "Pt2": {"Vzz_1e21_V_per_m2": 4.31, "asymmetry": 0.4, "Vzz_axis": "at 77° to its shortest bond (to Pt)"}}}, "ground_state": {"method": "r²SCAN", "program": "our DFT code", "energy_above_hull_meV_per_atom": 43, "magnetic_order": "none"}, "notes_on_the_results": {"notes": ["By Löwdin's projections in our DFT code, Pt1's d orbitals hold 8.97 electrons, and dxy + dx²−y² − (dxz + dyz)/2 − dz² is −0.13, with z along the axis of Vzz; Pt2's d orbitals hold 8.93 electrons, and dxy + dx²−y² − (dxz + dyz)/2 − dz² is −0.14, with z along the axis of Vzz. These counts move charge from anions to cations, so they compare only between sites with like neighbours, and to about 0.03 electron. A positive imbalance makes Vzz more positive, but uneven p orbitals, which aren't counted, often outweigh it.", "The gradient at Pd1, Pd2, Pd3, Pt1 and Pt2 is what is left of large parts that cancel. In our repeats of gradients over 0.3 × 10²¹ V/m² that passed our other checks, our DFT code's and VASP's sizes differed by over a quarter at 3 of 36 sites of Pd.", "At Sr, Pd1, Pd2 and Pd3, a coarser mesh of k-points may change the gradient by up to a quarter, or by 0.04 × 10²¹ V/m² where it is small.", "We haven't compared a gradient at Pt1 and Pt2 with measurement, so the known error doesn't cover it.", "Where the asymmetry is near 1, Vzz's sign and axis say little."]}, "run_times": {"this_property": ["Our DFT code, r²SCAN single point with electric field gradients (13 atoms, 864 k-points): 1.9 min on 4 vCPUs (Intel Xeon).", "Our DFT code, r²SCAN single point with electric field gradients on a coarser k-mesh as a check (13 atoms, 384 k-points): 90 s on 4 vCPUs (Intel Xeon).", "Our DFT code, r²SCAN single point (13 atoms, 384 k-points): 16 s on 16 vCPUs (AMD EPYC).", "Together these used 18 vCPU-minutes."]}}